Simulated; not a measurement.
{"formula": "TiNiPb", "space_group": "F-43m", "property": "Bader charges", "method": {"name": "r²SCAN, with Bader's analysis of the density", "program": "our DFT code", "known_error": "In our tests on over 100 crystals, our DFT code's and VASP's mean charges of an element differed by 0.01 e in the median, and by about 0.3 e at most, in perchlorates, where our DFT code's match a calculation with all the electrons."}, "notes": ["A Bader charge is not an oxidation state: in a salt it's usually smaller, and in an alloy it also counts how the atoms share the space.", "Our own script averages the atoms' charges, and gives any maximum of the density on a bond between two like atoms of a non-metal or metalloid to those atoms.", "The values leave out spin–orbit coupling.", "The remaining notes are on the crystal's structure and ground state.", "Without spin–orbit coupling, the gap in r²SCAN of a compound of Pb, Bi or Po can be far wider than the real one, as it is in PbTe and Bi₂Te₃."], "values": {"mean_charges_e": {"Ti": 1.38, "Ni": -0.93, "Pb": -0.45}, "mean_basin_volumes_Å3": {"Ti": 11.7, "Ni": 16.6, "Pb": 25.8}}, "structure": {"cell": {"a": 6.001}, "sites": [["Ti", "4a", 0, 0, 0], ["Ni", "4c", 0.25, 0.25, 0.25], ["Pb", "4b", 0.5, 0.5, 0.5]], "relaxed_in": "r²SCAN", "starting_structure": "a calculated one from the Alexandria database"}, "ground_state": {"method": "r²SCAN", "program": "our DFT code", "energy_above_hull_meV_per_atom": 0, "magnetic_order": "none"}, "run_times": {"this_property": ["Our DFT code, r²SCAN single point with Bader charges (3 atoms, 9×9×9 k-mesh): 10 s on 4 vCPUs (Intel Xeon)."]}}